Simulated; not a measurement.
{"formula": "AgAu2", "space_group": "Immm", "property": "dilute substitutional solute", "of": {"solute": "Cu"}, "method": {"name": "r²SCAN supercell, relaxed in a fixed cell and corrected for its strain", "program": "dft", "known_error": "In pure non-magnetic metals, plain r²SCAN missed 22 measured heats of solution by 0.13 eV on average and up to 0.5, 32 changes of volume by 0.6 Å³ and up to 3.8, with transition metals' the worst, and 18 bindings with a vacancy by 0.07 eV and up to 0.2, and all three heats at saturation were 0.3 to 0.7 eV too high; no compound was checked."}, "notes": ["One atom of Cu took the place of one of Ag or Au in a supercell of 48 atoms that repeats every 10.1 Å, and the atoms were relaxed in the fixed cell. Each of two unlike sites was calculated.", "The values leave out spin–orbit coupling."], "structure": {"cell": {"a": 2.885, "b": 4.16, "c": 8.716}, "sites": [["Ag", "2a", 0, 0, 0], ["Au", "4i", 0, 0, 0.3339]], "relaxed_in": "r²SCAN", "starting_structure": "a calculated one from the Alexandria database"}, "values": {"replaces": "Ag", "heat_of_solution_from_its_element_eV": 0.15, "chemical_potential_of_the_replaced_atom_for_that_heat_from_its_element_eV": -0.12, "heat_of_solution_at_saturation_eV": 0.22, "change_of_volume_Å3_per_solute_atom": -4.9}, "ground_state": {"method": "r²SCAN", "program": "dft", "energy_above_hull_meV_per_atom": 4, "magnetic_order": "none"}, "notes_on_the_results": {"notes": ["Its heat of solution on Ag is 0.15 eV, counted from fcc Cu (space group Fm-3m). That is for the growth of the host that favours the solute most, with a chemical potential, counted from the element at 0 K, of −0.12 eV for Ag, in equilibrium with solid AgAu₃ from the Materials Project and solid Ag₂Au₃ from OQMD. The heat would be 0.21 eV on Au, in the growth that favours each. At saturation the heat on Ag is 0.22 eV, with chemical potentials, counted from the elements at 0 K, of −0.07 eV for Cu and −0.12 eV for Ag, in equilibrium with solid AgAu₃ from the Materials Project, solid Ag₂Au₃ from OQMD and solid Cu₄AgAu₅ from Alexandria. That heat depends on how stable solid Ag₂Au₃ and solid Cu₄AgAu₅ really are, for which only a predicted structure was used. The higher the heat at saturation, the less dissolves.", "With the Cu on Ag, relaxing moves the nearest atoms: 2 Ag by 0.03 Å inwards; 10 Au by 0.05 Å inwards. The Cu stays on the site, and as nearest neighbours has 2 Ag at 2.85 Å and 10 Au at 2.87 Å. By the cell's stress and the host's bulk modulus, each atom of Cu would shrink the crystal by 4.9 Å³, or 28% of a mean atom's volume. The Cu has next to no moment.", "On Au the Cu would change the volume by −5.2 Å³, and has 7 Au at 2.81 to 2.85 Å and 5 Ag at 2.85 to 2.91 Å.", "No site between the atoms was calculated. Each cell was relaxed again after the Cu had been pushed 0.3 Å off its place, so that no symmetry could hold it. That gained no more than 0.02 eV. A lower form may still have been missed. Zero-point motion and the entropy of vibrations are left out."]}, "run_times": {"this_property": ["Choice of a supercell: 4 s on 16 vCPUs (AMD EPYC).", "r²SCAN single point, 3 runs (3 atoms, 3,072 k-points): 46 s to 2.1 min each on 4 vCPUs, summing to 4.1 min.", "r²SCAN single point, 4 runs (48 atoms): from 38 s (3×3×3 k-mesh, spin-polarised) to 2.9 min (192 k-points) on 16 vCPUs (Intel Xeon), summing to 6.8 min.", "r²SCAN relaxation in a fixed cell, 6 runs (48 atoms, 3×3×3 k-mesh): from 24 s (3 steps) to 2.5 min (5 steps) on 16 vCPUs (Intel Xeon), summing to 6.9 min.", "Together these used 4.0 vCPU-hours.", "Its runs, timed or not, include those on the perfect crystal, but not any shared ones behind its elements' energies and its competing phases."]}}